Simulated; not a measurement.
{"formula": "Ba2CuO2F", "space_group": "R-3m", "property": "relaxed structure and formation energy", "method": {"name": "r²SCAN", "program": "dft", "known_error": "On oxides and halides in our tests, it missed measured formation enthalpies by 0.07 eV per atom and volumes by 1% on average. Its competing phases and elements may have used one too. Put on one zero, their energies agreed within 0.13 meV per atom in nine of ten, but about one magnetic run in fifty ended in another state."}, "notes": ["A learned potential took the relaxation's first steps, and DFT finished it. No distortion of lower symmetry was looked for, except any that an order of spins or orbitals brings, so the crystal may be unstable against one.", "The hull is built from a list of measured and predicted phases of these elements, in the same method. Most of those were relaxed by a learned potential and then loosely by DFT, which in a few left the potential's cell as it was.", "In our tests the cohesive energies of 22 transition metals missed by 0.4 eV per atom on average, and a compound carries its elements' errors in proportion.", "The formation energy is relative to bcc Ba, fcc Cu, O₂ molecules and F₂ molecules.", "Our list of phases has no other structure of this formula, so none was compared.", "r²SCAN binds monovalent Cu in oxides too weakly against divalent Cu and the metal, by about 0.1 eV for each Cu atom in our test against measurement. So it makes Cu₂O unstable against CuO and Cu, though the real one is stable.", "r²SCAN puts Cu's and Ag's filled d levels too high, so such a compound's gap is typically 0.8 to 1.5 eV too narrow, and can close."], "values": {"formation_energy_eV_per_atom": -2.577, "energy_above_hull_meV_per_atom": 23, "cohesive_energy_eV_per_atom": 5.0, "band_gap_eV": 2.54, "gap_is_direct": false, "least_direct_gap_eV": 2.55, "density_g_per_cm3": 5.01, "volume_Å3_per_atom": 21.51, "magnetic_order": "none", "dimensions_of_bonding": 3, "is_polar": false, "nearest_neighbours_Å": {"Cu–O": 1.79, "Ba–O": 2.54, "Ba–F": 2.95}, "neighbours": {"Ba": "3 O at 2.54 Å and 3 F at 2.95 Å [BaO₃F₃ octahedron, uneven bonds, angles 76 to 112°]", "Cu": "2 O at 1.79 Å (180° apart)", "O": "1 Cu at 1.79 Å and 3 Ba at 2.54 Å", "F": "6 Ba at 2.95 Å"}, "shortest_distances_of_other_pairs_Å": {"Ba–Cu": 3.5}, "lowest_mixture_of_other_formulas": [{"formula": "Ba2CuO3", "space_group": "Immm", "share_of_atoms": 0.5, "formation_energy_eV_per_atom": -2.188, "structure_is_from": "the Materials Project"}, {"formula": "BaF2", "space_group": "Fm-3m", "share_of_atoms": 0.25, "formation_energy_eV_per_atom": -4.183, "structure_is_from": "the Materials Project"}, {"formula": "BaO", "space_group": "Fm-3m", "share_of_atoms": 0.167, "formation_energy_eV_per_atom": -2.759, "structure_is_from": "the Materials Project"}, {"formula": "Cu", "share_of_atoms": 0.083}], "energy_above_that_mixture_meV_per_atom": 23}, "structure": {"cell": {"a": 4.224, "c": 25.057}, "sites": [["Ba", "6c", 0, 0, 0.2329], ["Cu", "3a", 0, 0, 0], ["O", "6c", 0, 0, 0.0714], ["F", "3b", 0, 0, 0.5]], "relaxed_in": "r²SCAN", "before_relaxation": {"source": "a calculated one, made by putting other elements into a structure from the Materials Project or the Crystallography Open Database and relaxing it with the learned potential PET-OMat", "space_group": "R-3m", "cell": {"a": 4.257, "c": 26.033}, "sites": [["Ba", "6c", 0, 0, 0.2345], ["Cu", "3a", 0, 0, 0], ["O", "6c", 0, 0, 0.0696], ["F", "3b", 0, 0, 0.5]]}}, "notes_on_the_results": {"notes": ["Through its 3 O and 3 F, Ba shares edges with 9 Ba, and corners with 3 Ba (Ba–F–Ba 180°). That count leaves out Cu.", "No moments survive from a start with parallel spins.", "The band gap is indirect, from the zone-boundary point k = (0.5, 0, 0.5) to the zone-boundary point k = (0, 0.5, 1). The least direct gap lies at the zone-boundary point k = (0, 0.5, 1). Here k is in the reciprocal axes of the conventional cell."]}, "run_times": {"relaxation_and_ground_state": ["The learned potential PET-MAD, first guess at the structure, which DFT may not use (6 atoms): 9 s on 4 vCPUs (AMD EPYC).", "r²SCAN single point, 2 runs (6 atoms): 8 s (100 k-points, spin-polarised) and 10 s (392 k-points) on 4 vCPUs (AMD EPYC).", "r²SCAN relaxation (6 atoms, 100 k-points, 5 steps): 11 s on 4 vCPUs (AMD EPYC).", "r²SCAN single point with band energies, 2 runs (6 atoms, 100 k-points): 8 s (bands at 18 k-points) and 9 s (bands at 50 k-points) on 4 vCPUs (AMD EPYC).", "Together these used 3.7 vCPU-minutes."]}}